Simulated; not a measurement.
{"material": "amorphous SiO₂/largely crystalline HfO₂ with an oxide layer of 75% Sr and 25% Li", "family": "dipole layers between amorphous silica and largely crystalline hafnia", "design": {"dopant": "Sr", "codopant": "Li", "share": 25}, "added_cations_1e14_per_cm2": {"Li": 1.81, "Sr": 5.44}, "method": "Learned potentials made this structure. NEP89 quenched the two films, and PET-MAD relaxed them, and then, with every mass set to 25 u, melted the middle of the stack at 5000 K, held it at 3200 K for 4.5 ps, cooled it to 1400 K in 9 ps and then to 100 K, and relaxed it. r²SCAN at 500 eV (PAW, Γ point, dipole correction) then relaxed it for up to 12 steps, towards 0.12 eV/Å. Atoms tagged 0 stayed where the potentials put them, and those tagged 2 moved as one body. The undoped stacks' and crystalline oxides' values were calculated beforehand in the DFT code, with the same PAW files. A threshold shift is the vacuum step of a blank, which is the same stack with a layer of HfO₂, less this stack's.", "check_against_measurements": "This method missed its check: for six elements, differences between mean shifts were 0.32 V off, where 0.25 was allowed and predicting no change gives 0.44. That supports a large change's direction, and not its size. The other quantities are unchecked. No measured shift was compared for Li. Measured with Sr alone, in other stacks: the most negative of five caps of unknown dose (Kirsch et al., Applied Physics Letters, 2008), whose shifts were 0.25 to 0.6 V in size (Sivasubramani et al., VLSI Symposium 2007).", "limits": "There is no silicon channel, gate metal or fixed charge, and the layer was put at the interface by hand. The potentials have no explicit long-range electrostatics. PET-MAD's energies favour large dipoles more than r²SCAN's do, so it probably exaggerates differences between layers. The slab's free faces can set its gap. The melt's height is fixed by an assumed volume for each oxide, which the added thickness mostly repeats.", "note": "This is one small glass. Its step scatters from glass to glass by 0.6 to 1.2 V, depending on the layer, so only the mean of many is a prediction. A state's shares are as the DFT code divides it among the atoms, and another division would give other shares.", "zero_of_the_shifts": "The blank only adds HfO₂ to HfO₂, which should shift nothing, yet its vacuum step lies 0.26 ± 0.05 V from that of the stack with no layer, for an unknown cause. So the zero of these shifts is unsure by about that much, and those from the blank were mostly more negative than the measured ones.", "threshold_shift_of_all_cells_V": {"mean": -1.219, "standard_error": 0.075, "cells": 128, "mean_from_the_stack_with_no_layer": -0.954}, "r2SCAN": {"vacuum_step_hafnia_less_silica_eV": -1.919, "slab_gap_eV": 3.425, "highest_filled_state_shares": {"O": 0.95, "Si": 0.02, "Hf": 0.01, "Li": 0.0, "Sr": 0.02}, "lowest_empty_state_shares": {"O": 0.42, "Si": 0.0, "Hf": 0.56, "Li": 0.0, "Sr": 0.01}, "threshold_shift_V": 0.062, "largest_force_left_eV_per_angstrom": 0.108, "dopants": {"Li": {"effective_coordination_number": 3.41, "oxygen_bond_angstrom": 1.988, "share_of_its_oxygens_on_Si": 1.0, "share_of_its_oxygens_on_Hf": 0.0}, "Sr": {"effective_coordination_number": 5.46, "oxygen_bond_angstrom": 2.545, "share_of_its_oxygens_on_Si": 0.6, "share_of_its_oxygens_on_Hf": 0.56}}, "Si_O_Si_bridges": 39, "oxygens_on_one_Si": 18, "O_O_bonds": 0}, "structure_from_the_learned_potentials": {"cell_angstrom": [10.5, 10.5, 29.0], "elements": "O O Si O Si O O O O O Si Si O O O O O O O Si O O Si O O O O O Si O O O O Si O Si O Si O O Si O O O Si O O O Si O Si Si Si Si Si O O O O O O O O O Si Si Si Si O Si O Si Hf O O O Hf Hf O O O O O O Hf Hf O O O O O O O O O O O O O O O Hf Hf O O Hf Hf O O Hf Hf O O O Hf O O Hf Hf Hf O Hf O O O O O Hf O O Hf Hf O Hf O O O O Hf Hf O O Hf Hf Li Sr O Sr O O Sr O Sr O O Sr Li O Sr", "tags": "000100110111100000111011001101010000010101100100101111111100111110000000112212212121222121111221222222112111122221221122112121122211211112121112111111111111111", "positions_angstrom": [[3.497, 2.172, 6.516], [4.709, 10.22, 8.844], [0.591, 2.062, 8.878], [7.359, 2.569, 9.505], [2.102, 1.363, 6.527], [1.678, 7.81, 5.419], [0.806, 1.9, 10.48], [2.862, 3.346, 11.522], [9.574, 1.588, 8.535], [8.35, 0.698, 10.936], [7.139, 4.105, 9.973], [9.861, 5.144, 11.297], [0.658, 0.812, 16.123], [1.025, 2.388, 5.861], [9.637, 4.157, 6.61], [4.038, 8.484, 6.071], [7.383, 0.137, 8.486], [5.687, 0.768, 6.676], [0.352, 7.58, 13.783], [2.227, 4.81, 11.177], [9.705, 6.665, 10.836], [10.448, 8.305, 9.152], [4.588, 1.016, 9.823], [8.622, 4.336, 10.63], [1.365, 6.654, 7.799], [8.922, 6.267, 8.23], [7.91, 8.228, 9.945], [2.378, 7.834, 10.066], [2.509, 8.99, 6.177], [6.03, 4.43, 17.736], [2.26, 10.498, 5.651], [3.185, 0.952, 10.593], [4.19, 7.248, 8.447], [8.236, 1.189, 9.354], [9.948, 6.637, 5.884], [6.011, 10.142, 7.818], [7.526, 5.428, 6.19], [3.714, 6.895, 9.929], [5.747, 3.474, 6.591], [4.947, 7.072, 10.976], [4.978, 2.168, 7.131], [9.949, 4.856, 12.899], [0.708, 4.536, 10.635], [4.911, 2.234, 8.774], [9.001, 5.64, 6.738], [7.089, 6.86, 12.414], [5.216, 6.1, 6.551], [1.629, 1.094, 8.075], [2.168, 1.868, 11.458], [0.963, 3.523, 8.238], [5.806, 6.049, 12.011], [9.121, 7.384, 9.435], [6.956, 0.704, 11.975], [9.662, 1.063, 15.396], [4.275, 5.029, 14.637], [3.217, 5.364, 10.021], [6.84, 9.75, 12.617], [1.691, 1.471, 12.909], [6.573, 4.87, 8.644], [2.074, 9.091, 7.729], [7.111, 1.903, 13.032], [5.686, 1.03, 11.002], [8.108, 7.638, 20.044], [9.526, 2.589, 14.915], [8.136, 6.46, 18.898], [6.244, 4.941, 7.037], [4.938, 7.596, 7.079], [1.471, 7.997, 8.725], [6.199, 8.6, 7.351], [1.042, 6.544, 6.2], [1.518, 5.007, 5.916], [0.704, 3.779, 6.636], [9.924, 8.666, 19.527], [6.385, 9.846, 17.838], [6.33, 6.318, 21.766], [9.83, 3.795, 21.576], [6.227, 3.412, 19.411], [8.08, 5.203, 22.058], [8.076, 9.082, 23.512], [8.087, 10.127, 19.93], [6.33, 3.794, 21.574], [8.179, 4.993, 19.652], [2.83, 6.318, 21.768], [4.529, 2.292, 19.562], [4.579, 5.204, 22.058], [1.078, 10.455, 22.044], [8.083, 6.643, 23.578], [1.134, 2.316, 19.767], [9.829, 1.075, 21.758], [2.749, 10.056, 17.896], [4.961, 3.547, 14.59], [9.555, 10.394, 14.252], [4.595, 4.863, 19.891], [4.577, 9.083, 23.516], [4.58, 6.642, 23.581], [0.862, 4.854, 19.627], [6.327, 9.046, 21.563], [4.578, 3.829, 23.527], [9.83, 6.321, 21.756], [4.577, 1.387, 23.573], [9.83, 9.049, 21.561], [6.33, 7.793, 23.149], [4.693, 5.978, 17.927], [4.611, 10.079, 19.832], [2.83, 9.044, 21.562], [0.927, 5.778, 14.06], [9.883, 3.353, 19.578], [9.813, 2.073, 18.034], [9.886, 9.856, 17.949], [1.078, 5.203, 22.057], [9.83, 7.791, 23.143], [1.08, 3.829, 23.529], [1.079, 1.387, 23.575], [0.719, 6.205, 16.107], [2.83, 7.792, 23.149], [2.828, 1.07, 21.757], [4.649, 7.552, 19.424], [4.562, 0.809, 17.971], [9.829, 2.537, 23.156], [6.329, 2.536, 23.154], [6.41, 1.898, 17.963], [1.084, 0.87, 18.214], [8.078, 3.829, 23.531], [9.563, 6.837, 18.209], [2.828, 3.794, 21.573], [2.887, 7.356, 17.721], [2.064, 5.832, 12.38], [4.578, 10.454, 22.042], [1.074, 6.642, 23.578], [6.329, 1.07, 21.76], [8.108, 0.84, 18.318], [2.874, 3.452, 19.401], [8.079, 1.387, 23.577], [2.92, 8.698, 19.359], [1.052, 10.134, 19.922], [8.056, 2.418, 19.79], [1.148, 7.61, 19.51], [1.078, 9.082, 23.515], [1.31, 6.152, 17.983], [8.079, 10.457, 22.043], [8.243, 0.808, 16.252], [2.662, 4.756, 14.695], [6.308, 8.698, 19.465], [2.829, 2.536, 23.152], [6.512, 8.337, 11.141], [9.697, 2.215, 12.618], [2.894, 4.812, 17.92], [2.799, 2.191, 15.127], [6.121, 4.564, 11.206], [2.753, 2.074, 17.772], [9.038, 8.489, 12.439], [4.794, 5.665, 13.203], [6.501, 9.942, 15.187], [4.733, 5.978, 15.882], [4.738, 0.823, 16.004], [6.987, 3.047, 15.739], [5.641, 3.189, 12.766], [6.754, 6.914, 18.153], [0.551, 8.806, 15.74]]}, "structure_after_r2SCAN": {"cell_angstrom": [10.5, 10.5, 29.0], "elements": "O O Si O Si O O O O O Si Si O O O O O O O Si O O Si O O O O O Si O O O O Si O Si O Si O O Si O O O Si O O O Si O Si Si Si Si Si O O O O O O O O O Si Si Si Si O Si O Si Hf O O O Hf Hf O O O O O O Hf Hf O O O O O O O O O O O O O O O Hf Hf O O Hf Hf O O Hf Hf O O O Hf O O Hf Hf Hf O Hf O O O O O Hf O O Hf Hf O Hf O O O O Hf Hf O O Hf Hf Li Sr O Sr O O Sr O Sr O O Sr Li O Sr", "tags": "000100110111100000111011001101010000010101100100101111111100111110000000112212212121222121111221222222112111122221221122112121122211211112121112111111111111111", "positions_angstrom": [[3.497, 2.172, 6.516], [4.709, 10.22, 8.844], [0.591, 2.062, 8.878], [7.321, 2.533, 9.489], [2.102, 1.363, 6.527], [1.678, 7.81, 5.419], [0.803, 1.888, 10.476], [2.912, 3.275, 11.42], [9.574, 1.588, 8.535], [8.342, 0.652, 10.905], [7.187, 4.079, 9.917], [9.934, 5.035, 11.14], [0.612, 0.149, 15.899], [1.025, 2.388, 5.861], [9.637, 4.157, 6.61], [4.038, 8.484, 6.071], [7.383, 0.137, 8.486], [5.687, 0.768, 6.676], [0.382, 7.291, 13.775], [2.306, 4.745, 11.078], [9.73, 6.585, 10.808], [10.448, 8.305, 9.152], [4.591, 1.01, 9.816], [8.718, 4.272, 10.416], [1.365, 6.654, 7.799], [8.922, 6.267, 8.23], [7.914, 8.161, 10.001], [2.386, 7.787, 10.063], [2.509, 8.99, 6.177], [5.912, 3.658, 17.484], [2.26, 10.498, 5.651], [3.177, 0.874, 10.559], [4.19, 7.248, 8.447], [8.236, 1.189, 9.354], [9.948, 6.637, 5.884], [6.011, 10.142, 7.818], [7.526, 5.428, 6.19], [3.73, 6.861, 9.918], [5.747, 3.474, 6.591], [4.942, 7.006, 11.006], [4.978, 2.168, 7.131], [9.978, 4.617, 12.717], [0.81, 4.54, 10.484], [4.911, 2.234, 8.774], [9.001, 5.64, 6.738], [6.957, 6.866, 12.609], [5.216, 6.1, 6.551], [1.629, 1.094, 8.075], [2.184, 1.818, 11.411], [0.963, 3.523, 8.238], [5.796, 5.961, 12.028], [9.136, 7.361, 9.439], [6.97, 0.648, 11.941], [9.646, 0.524, 15.165], [4.224, 4.596, 14.459], [3.302, 5.311, 9.941], [6.813, 9.689, 12.565], [1.729, 1.409, 12.86], [6.573, 4.87, 8.644], [2.074, 9.091, 7.729], [7.165, 1.875, 12.948], [5.666, 1.041, 11.022], [8.022, 6.827, 19.828], [9.444, 2.122, 15.027], [8.05, 5.657, 18.683], [6.244, 4.941, 7.037], [4.938, 7.596, 7.079], [1.471, 7.997, 8.725], [6.199, 8.6, 7.351], [1.042, 6.544, 6.2], [1.518, 5.007, 5.916], [0.704, 3.779, 6.636], [9.841, 7.857, 19.255], [6.285, 9.053, 17.548], [6.248, 5.482, 21.494], [9.748, 2.959, 21.304], [6.146, 2.602, 19.132], [7.998, 4.367, 21.786], [7.993, 8.246, 23.24], [8.013, 9.309, 19.617], [6.248, 2.958, 21.303], [8.069, 4.179, 19.408], [2.747, 5.482, 21.496], [4.456, 1.496, 19.292], [4.497, 4.368, 21.786], [0.996, 9.62, 21.772], [8.001, 5.807, 23.306], [1.039, 1.528, 19.527], [9.746, 0.239, 21.486], [2.655, 9.273, 17.614], [4.876, 3.113, 14.37], [9.666, 10.316, 13.717], [4.497, 4.053, 19.644], [4.495, 8.247, 23.244], [4.497, 5.806, 23.31], [0.796, 4.039, 19.394], [6.244, 8.21, 21.291], [4.495, 2.993, 23.256], [9.747, 5.485, 21.484], [4.495, 0.551, 23.301], [9.748, 8.213, 21.289], [6.248, 6.957, 22.877], [4.611, 5.229, 17.732], [4.532, 9.284, 19.556], [2.747, 8.208, 21.29], [0.92, 5.461, 13.904], [9.778, 2.549, 19.315], [9.724, 1.247, 17.799], [9.887, 9.041, 17.676], [0.996, 4.367, 21.785], [9.748, 6.955, 22.872], [0.998, 2.994, 23.257], [0.996, 0.551, 23.303], [0.642, 5.63, 15.935], [2.747, 6.956, 22.877], [2.746, 0.234, 21.485], [4.566, 6.768, 19.198], [4.48, 0.036, 17.706], [9.747, 1.701, 22.884], [6.247, 1.7, 22.883], [6.338, 1.11, 17.656], [0.998, 0.12, 17.993], [7.996, 2.993, 23.259], [9.492, 5.995, 18.026], [2.745, 2.958, 21.301], [2.781, 6.613, 17.491], [2.136, 5.739, 12.304], [4.495, 9.618, 21.771], [0.992, 5.806, 23.307], [6.246, 0.234, 21.488], [8.021, 0.025, 17.985], [2.79, 2.674, 19.143], [7.996, 0.551, 23.305], [2.834, 7.928, 19.114], [0.99, 9.327, 19.664], [7.963, 1.596, 19.502], [1.074, 6.814, 19.3], [0.996, 8.246, 23.243], [1.218, 5.384, 17.78], [7.997, 9.621, 21.771], [8.245, -0.052, 15.911], [2.615, 4.359, 14.501], [6.24, 7.906, 19.193], [2.747, 1.7, 22.881], [6.501, 8.29, 11.181], [9.726, 2.026, 12.631], [2.807, 4.044, 17.651], [2.776, 1.766, 15.017], [6.251, 4.555, 11.193], [2.675, 1.308, 17.549], [9.105, 8.374, 12.429], [4.763, 5.371, 13.111], [6.28, 9.051, 14.925], [4.699, 5.483, 15.737], [4.598, 0.08, 15.741], [6.894, 2.336, 15.451], [5.622, 3.011, 12.563], [6.683, 6.13, 17.928], [1.076, 8.23, 15.756]]}, "run_times": ["melt and quench of 2 cells with the learned potential PET-MAD, 64 runs (159 atoms): 2,457 to 6,247 s each on 4 vCPUs (AMD EPYC, Intel Xeon).", "r²SCAN relaxation, 128 runs (159 atoms): 148 to 805 s each on 16 vCPUs (AMD EPYC, Intel Xeon).", "HSE06 single point, 4 runs (159 atoms): 485 to 818 s each on 16 vCPUs (AMD EPYC, Intel Xeon)."]}